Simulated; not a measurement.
{"film": "Mo", "face": "Mo(110)", "precursor": "Mo(acac)3", "co_reactants": ["O2"], "abbreviations": {"Hacac": "acetylacetone (enol), C5H8O2", "acac": "acetylacetonate, C5H7O2"}, "about": "A calculated cycle of thermal atomic layer deposition (ALD), in growth on one face of the film itself, so it says nothing of nucleation on another material. Its values are calculated, and use a measurement only where they say so. The precursor and the process may never have been tried, and volatility wasn't calculated. * marks an adsorbed species, (g) a gas and (s) a solid. Formulas show which atoms are joined, and no multiple bonds.", "caveat": "In rev-vdW-DF2's tests of this slab with Cl, CO and an adatom, a finer k-mesh than the energies' moved an energy of adsorption by up to 0.03 eV (1.5%), a wider cell (where the site was the same) by 0.02 eV (0.8%), and more held layers by 0.02 eV (0.9%), where the percentages are of those energies' mean size.", "series": ["Thermal ALD on Mo(110) with O2, in which the metal's precursor changes", "Thermal ALD on Mo(110) from Mo(acac)3, in which the co-reactant changes", "Thermal ALD from Mo(acac)3 and O2, in which the film or its face changes"], "conditions": "Mo(acac)3 at 10 Pa for 2 s, then O2 at 100 Pa for 10 s, each followed by 5 s in vacuum.", "method": {"slab": "The slab was cut from the crystal at rev-vdW-DF2's lattice (a = 3.149 Å), and is 6.7 Å thick, with its lowest 50% of atoms held.", "dft": "Plane-wave PAW DFT in our DFT code. Each adsorbed fragment and each step was calculated alone on a slab about 11 to 14 Å wide. Learned potentials proposed poses and paths, and rev-vdW-DF2 gave the structures and the adsorbates' harmonic vibrations. r²SCAN+rVV10, optB88-vdW and RPBE are single points on those. optB88-vdW is close kin to rev-vdW-DF2, so their agreement shows little. RPBE has no dispersion, and can leave a molecule unbound on those structures, which acts as a false barrier to its landing, so its kinetics means little for bulky precursors.", "network": "The steps were listed by rule: the loss of each ligand, the scissions of small fragments, chosen transfers of H and of ligands, and the ways to volatile products. A step outside that list may be faster. A metal complex or silane that any of our cycles doses is taken only in the pose in which it lands, even where a step makes it on the face. Some have a form that is lower by 0.2 to about 2 eV, so such a step can be far too slow. A larger ligand breaks down only by the one or two routes that a rough search with the learned potential PET-MAD found easiest, and takes H in one order. That choice matters: for one Ru precursor, adding other cycles' carbon fragments cut the growth 7 to 600 times, and the precursor's own deposition thousands of times.", "rates": "Harmonic transition-state theory, on the adsorbates' own modes less a saddle's lowest, with those under 50 cm⁻¹ raised to that, and ideal gases with their full entropy. There's no tunnelling, and equivalent paths count once. Diffusion and a molecule's landing in its adsorbed state are assumed to have no barrier. An atom joins or leaves a solid, with no barrier, as a bare adatom. On a flat face a lone one usually lies well above the solid, so the last ligand may leave more easily at a real step or island. A metal atom can also do so with one of the face's O, as at a kink, and in a further run with one halogen. Either can give etching, which may or may not be real. Where DFT's layers of a compound film's own elements, or of Al or Zn, gather into islands, atoms also pass straight between those and the solids, which can speed etching as well as growth, though a step's values are a lone adatom's. Other atoms first have to leave theirs.", "simulation": "Our own mean-field rate equations, with 15 sites a nm² and nothing fitted to measurements, ran from the clean face for up to 100 cycles. Residues can go on building up for thousands, so even a growth that isn't marked as still changing may later fall, or stop. By-products never return, one with a metal, Si or B but no C or H leaves no faster than its vapour pressure in that functional allows (where it isn't also a reactant, and the calculated solids and 100 Pa of O2 can make it up; RPBE's is often many powers of ten above the others', and can give false etching), and the face keeps its structure. In a cycle, residues stay on top and block the face, and a solid that their chemical potentials favour is only noted. The precursor was also run by itself, on the steps that all its cycles on this face share, and once more with its metal's carbides, nitrides, oxides and phosphides free to grow and one atomic layer of the film within reach. Any carbon of its own can also become graphite, with no barrier, in a third such run, and in no other. In those three its own O, and its N except on a nitride, are crowded as its other fragments are. No other solid has a surface of its own, so the model can miss the growth of an oxide that ends a real window. The cycles ended sooner only where they repeated exactly, or were very slow to integrate. Any others are marked as still changing if their deposit varied by over 5% plus 0.005 atoms a nm² in the last 30, unless they swing. A swing's mean can depend on the time steps. Bare foreign adatoms that are under 1e-20 a site name no solid, unless the face also holds islands of them, or bare carbon chains.", "crowding": "A fragment's binding weakens as in DFT's layers of it, or of one with the same two or more atoms other than H, and steeply beyond the densest, which a small cell can make too sharp for a large ligand. Any other, and NH3, is raised by the layer's spreading pressure times its van der Waals footprint, and if it's volatile by at most its binding. Any attraction in DFT's layers is left out, unless single atoms gather into islands. A gas with a calculated vapour pressure counts as volatile above 1e-4 Pa, a sharp switch that can itself start or stop the growth. Only this cycle's own layers lend their curves, so another cycle on this face may crowd the same fragment differently. A molecule that may lie on top of the layer takes almost no room, so one that evaporates slowly can pile up past a layer. A metal complex's saddle is raised as its reactants are, and any other by the mean of its two sides. There are no hydrogen bonds between unlike species, so NH3 and H2O are hindered too much. In 5678 of our rev-vdW-DF2 calculations of a fragment or a saddle in a layer of another, made after this rule was chosen, the mean rise was 0.52 eV, and 0.80 eV by this rule, whose mean error was 0.50 eV (77% of the rises' mean size). 40% of those layers were of O, CO, Cl or F, and 75% on pure metals. A full layer can jam, since a step's products need their whole size in it, which can give a false lack of growth. Growth can be very sensitive to those sizes: making one residue 7% smaller cut one cycle's a hundredfold, and giving fragments that differ only in H their own sizes, in place of one, moved some onsets by over 200 K, in several functionals alike. The model also assumes that H crowds only H, that bare metal atoms crowd only each other, that a co-reactant's own O, N, halogen, Si, B, Al or Zn species crowd only each other (but for O beside a halide or oxide precursor), and that all the rest crowd each other. In DFT's layers those groups do crowd each other. The assumption stands in for a real layer's defects and for reactions on top of it, so the groups' amounts can add up to more than a real face holds. One further run has a single group. Where a layer was calculated in two cells, and its lone fragment binds more strongly in the wider one than in the narrower, that gain is left out, as is any smaller repulsion."}, "checks_against_measurements": ["This model missed our pass mark against published processes (70% of each outcome right, and temperatures within 50 K, better than guessing their median and 75% in order). So did an earlier version, whose cases guided its changes. It ran at its own doses, on flat faces, and is fitted to no case, but wasn't built blind to any. Growth counted, self-limited or not, at any temperature that the paper tried, unless one foreign solid stayed favoured. The figures are rev-vdW-DF2's. Its new cases are too few for a pass. Of 6 processes that grew the metal, it grew it in 3, but all of those are just old cases with one more dose. In 6 that grew an oxide or a nitride, it grew no metal, but nothing else either. For 7 precursors, its temperatures of decomposition were a mean 219 K from the published ones (42% of the absolute temperature; +162 K with its sign), or 120 K (23%; +40 K) if their carbon can become graphite, against 85 K for guessing their median. Many of the published ones are only upper bounds, and one is disputed. On the old cases, which are no test of the changes, it grew the metal in 19 of the 24 that did (RPBE in 4, and rev-vdW-DF2 in 2 if every adsorbate crowds every other), and wrongly in 3 of the 11 that didn't. It was off by 78 K (16%; +58 K) in 18 lowest reported temperatures of growth, against 47 K for guessing, and by 267 K (50%; +255 K) in 8 of decomposition, or 126 K (24%; +37 K) with graphite, against 86 K. Temperatures outside 50 to 650 °C count as those ends, and without graphite 9 of the 15 precursors didn't decompose below 650 °C. Most of the processes that grew the metal burn the ligands of Ru, Rh or Ir, and none confirms the model's growth from a chloride, or of a silicide or an aluminide.", "The model also missed our pass mark on published processes for Co, Cu, Ni, Pt, W and four nitrides, with no silicide or aluminide among them. They were listed beforehand, but the model was then changed after runs on closely related cycles, and a few weren't calculated. In rev-vdW-DF2 it grew the metal in 13 of 15 that did (7 if every adsorbate crowds every other, and 4 in RPBE), though two of those were only a Cu precursor's own decomposition. The count stayed at 13 until more of nitrogen's steps were added, which made it 14, but that came after these results had been seen, so the gain is no test. It grew the metal in just 2 of 12 more that had been set aside as poorer tests. It grew a conducting nitride in 2 of 10 that did, and only from 450 °C. Of 28 that gave an oxide, another nitride or nothing, it wrongly grew the conductor in 11 (4 with that crowding), and nothing in 14. With O₂ or O₃ as the only co-reactant, all 12 processes of Co, Cu, Ni and W really gave oxides, but it gave the metal in 7. It was off by a mean 122 K (23% of the absolute temperature; +89 K with its sign) in 11 lowest reported temperatures of growth, most of all on the nitrides, against 79 K for guessing their median. In 11 temperatures of decomposition, many only bounds and none on Cu or Ni, it was off by 264 K (51%; +264 K), or 135 K (26%; +84 K) with graphite, against 66 K. Those figures count as 650 °C the 2 that didn't grow below that, and the 7 that didn't decompose (1 with graphite).", "Against the tabulated enthalpies of 26 whole reactions of 12 precursors (halides, carbonyls and RuO₄), for each molecule of precursor, the mean absolute error was 1.57 eV (47% of the mean size) in rev-vdW-DF2, 1.59 (47%) in r²SCAN+rVV10, 1.94 (57%) in optB88-vdW and 1.76 (52%) in RPBE. Every one was too far uphill in every method, so the methods' spread doesn't show this error. VASP repeated three of them in all but RPBE, and was a further 0.05 to 0.36 eV uphill (2% to 13% of the error). In rev-vdW-DF2, 93 differences between them of over 0.3 eV (5.1 on average) were 15% off, and 95% had the right sign. So rev-vdW-DF2 missed our pass mark (0.5 eV and 15%). For 3 that burn two precursors' ligands, the mean absolute error was 5.53 eV (8.9% of the mean size) in rev-vdW-DF2, 4.46 (7.1%) in r²SCAN+rVV10, 5.67 (9.1%) in optB88-vdW and 4.88 (7.8%) in RPBE. So rev-vdW-DF2 missed our pass mark (the same).", "Against 15 barriers of small molecules on Ru, Rh, Ir and NiAl, derived from measurements (three are those of functionals that match molecular beams, one of them RPBE), the mean absolute error was 0.41 eV (46% of the mean size) in rev-vdW-DF2, 0.50 (55%) in r²SCAN+rVV10, 0.35 (39%) in optB88-vdW and 0.16 (18%) in RPBE. On average rev-vdW-DF2 put the 7 from the gas 0.56 eV (77%) too low, the 5 splittings on the surface 0.29 eV (31%) too low and the 3 recombinations 0.28 eV (22%) too high. In rev-vdW-DF2, 29 differences between them of over 0.2 eV (0.87 on average) were 58% off, and 86% had the right sign. So rev-vdW-DF2 missed our pass mark (0.2 eV and 25%, with differences under 50% off and 85% right in sign). RPBE met it. Trends between faces are barely tested. No measured case had a halogen, a precursor or a large ligand, or was on Mo or a silicide.", "Against 9 binding energies of H, O and small molecules on Ru, Rh and Ir, derived from measurements, the mean absolute error was 0.33 eV (29% of the mean size) in rev-vdW-DF2, 0.49 (43%) in r²SCAN+rVV10, 0.33 (29%) in optB88-vdW and 0.29 (25%) in RPBE. In rev-vdW-DF2, all of them were too strong. RPBE's error is mostly that of NH₃ and two alkanes, which it binds too weakly or not at all. In rev-vdW-DF2, 7 differences between them of over 0.2 eV (0.61 on average) were 25% off, and 100% had the right sign. So rev-vdW-DF2 missed our pass mark (0.2 eV and 25%, with differences under 50% off and 85% right in sign). Trends between faces are barely tested. No measured case had a halogen, a precursor or a large ligand, or was on Mo or a compound."], "this_network": {"fragments": 92, "steps": {"with a saddle": 162, "with no saddle on their lowest proposed path": 1, "with an estimated top": 8}, "layers": 11}, "how_steps_are_given": "All are for the bare face, and count from reactants that lie apart, so crowding changes them. A rate is the constant times each reactant's coverage, and a landing's is for one site at its dose's pressure. The bonds and the prefactor are rev-vdW-DF2's, and the prefactor goes with the electronic barrier at 300 °C. The lists of fastest steps rank only scissions, chosen transfers and desorption, and not additions or most other reverse steps, which may be faster.", "cycle": {"simulation": "rev-vdW-DF2's at 400 °C", "outcome": "self-limited growth, with solid MoO2 favoured", "its last cycle's balance for each Mo atom, to two figures, without traces but with side reactions, which an endless supply of gas can make huge": "Mo(acac)3(g) + 9.2 O2(g) → Mo(s) + 9.4 CO2(g) + 5.6 CO(g) + 10 H2(g)", "route": "One closed route along that cycle's net flows, for one unit of Mo. Others run beside it, so its net reaction needn't be the balance.", "net": {"reaction": "Mo(acac)3(g) + 9 O2(g) → Mo(s) + 9 CO2(g) + 6 CO(g) + 21/2 H2(g)", "electronic energy, and free energy at 200, 300 and 400 °C with each gas at 1 bar, in eV": {"rev-vdW-DF2": [-24.85, -36.81, -38.85, -40.9], "r²SCAN+rVV10": [-22.52, -34.48, -36.52, -38.57], "optB88-vdW": [-25.14, -37.11, -39.14, -41.19], "RPBE": [-26.33, -38.3, -40.33, -42.38]}, "agreement": "The functionals agree on the sign at 300 °C, where they differ by up to 3.81 eV, or 10% of its mean size.", "by_other_methods": {"about": "Enthalpy at 298 K, partly from measurement. The gases and the solid's free atoms are in each method, in Gaussians, with rev-vdW-DF2's vibrations. The atoms condense by their elements' measured enthalpies of sublimation (CRC Handbook, 2000), and a compound forms from its elements in rev-vdW-DF2. It has no spin–orbit coupling, whose lowering of a heavy atom would put deposition further downhill. No rate or simulation uses it. Against the tabulated enthalpies of 12 reductions of gaseous halides and oxides by H₂, the mean absolute error was 0.46 eV (20% of the mean size) in ωB97M-V, 0.55 (23%) in ωB97M(2) and 0.35 (15%) in CCSD(T). So ωB97M-V missed our pass mark (0.5 eV and 15%). On the 26 reactions by which the slabs' methods were checked, the mean absolute error was 0.72 eV (21% of the mean size) in ωB97M-V, 0.85 (25%) in ωB97M(2) and 0.32 (9.4%) in CCSD(T). On the 3 that burn ligands, the mean absolute error was 1.68 eV (2.7% of the mean size) in ωB97M-V, 1.68 (2.7%) in ωB97M(2) and 0.32 (2.1%) in CCSD(T) (on the 1 that gave a value). No scored case had Rh or Ir.", "enthalpy_at_25_°C_eV": {"ωB97M-V": -29.85, "ωB97M(2)": -30.33}}}, "doses": [{"dose": "Mo(acac)3", "sum": "Mo(acac)3(g) → Mo(s) + 6 CO(g) + 21/2 H2(g) + 9/2 C2*", "steps": [{"step": "Mo(acac)3(g) → Mo(acac)3*", "rev-vdW-DF2": [-6.83, 0.0, 3.6, 3.6, 3.5], "r²SCAN+rVV10": [-7.29, 0.0, 3.6, 3.6, 3.5], "optB88-vdW": [-6.5, 0.0, 3.6, 3.6, 3.5], "RPBE": [-1.99, 0.0, 3.6, 3.6, 3.5]}, {"step": "Mo(acac)3* → Mo(CH3C(O)CC(CH3)O)(acac)2* + H*", "rev-vdW-DF2": [-0.32, 0.64, 7.8, 8.9, 9.7], "r²SCAN+rVV10": [-0.18, 0.88, 5.3, 6.8, 7.9], "optB88-vdW": [-0.25, 0.65, 7.8, 8.9, 9.6], "RPBE": [0.04, 0.63, 8.0, 9.0, 9.7], "bonds_at_the_saddle": "C–H 1.50 Å", "log10_prefactor": 14.5}, {"step": "Mo(CH3C(O)CC(CH3)O)(acac)2* → Mo(acac)2* + CH3C(O)CC(CH3)O*", "rev-vdW-DF2": [-1.32, 6.5, 7.7, 8.6], "r²SCAN+rVV10": [-1.39, 0.68, 6.3, 7.6, 8.4], "optB88-vdW": [-1.18, 6.6, 7.8, 8.6], "RPBE": [-1.12, 0.83, 4.7, 6.2, 7.3], "bonds_at_the_saddle": "Mo–O 2.87 Å", "log10_prefactor": 13.5}, {"step": "Mo(acac)2* → Mo(CH3C(O)CC(CH3)O)(acac)* + H*", "rev-vdW-DF2": [-0.6, 1.2, 1.7, 3.7, 5.2], "r²SCAN+rVV10": [-0.6, 1.31, 0.5, 2.8, 4.4], "optB88-vdW": [-0.62, 1.22, 1.4, 3.5, 5.0], "RPBE": [-0.77, 1.02, 3.5, 5.3, 6.5], "bonds_at_the_saddle": "C–H 1.55 Å", "log10_prefactor": 14.3}, {"step": "Mo(CH3C(O)CC(CH3)O)(acac)* → Mo(acac)* + CH3C(O)CC(CH3)O*", "note": "Its top is the highest of several saddles.", "rev-vdW-DF2": [0.39, 1.7, -4.2, -1.1, 1.1], "r²SCAN+rVV10": [0.46, 1.79, -5.2, -1.9, 0.4], "optB88-vdW": [0.27, 1.67, -3.9, -0.9, 1.3], "RPBE": [-0.14, 1.63, -3.4, -0.5, 1.6], "bonds_at_the_saddle": "Mo–O 2.73 Å", "log10_prefactor": 13.8}, {"step": "Mo(acac)* → Mo(CH3C(O)CC(CH3)O)* + H*", "rev-vdW-DF2": [-0.36, 0.57, 8.2, 9.1, 9.8], "r²SCAN+rVV10": [-0.4, 0.6, 8.0, 8.9, 9.6], "optB88-vdW": [-0.37, 0.59, 8.0, 8.9, 9.6], "RPBE": [-0.41, 0.54, 8.5, 9.4, 10.0], "bonds_at_the_saddle": "C–H 1.59 Å", "log10_prefactor": 14.2}, {"step": "Mo(CH3C(O)CC(CH3)O)* → Mo* + CH3C(O)CC(CH3)O*", "rev-vdW-DF2": [-0.32, 0.53, 7.0, 8.0, 8.6], "r²SCAN+rVV10": [-0.32, 0.54, 6.9, 7.9, 8.6], "optB88-vdW": [-0.3, 0.52, 7.1, 8.1, 8.7], "RPBE": [-0.23, 0.62, 6.1, 7.2, 8.0], "bonds_at_the_saddle": "Mo–O 2.61 Å", "log10_prefactor": 12.6}, {"step": "CH3C(O)CC(CH3)O* → CH3C(O)CC(CH2)O* + H*", "times": "3", "rev-vdW-DF2": [-0.19, 0.65, 6.6, 7.6, 8.3], "r²SCAN+rVV10": [-0.31, 0.61, 7.1, 8.0, 8.6], "optB88-vdW": [-0.15, 0.73, 5.9, 7.0, 7.8], "RPBE": [0.01, 0.84, 4.6, 6.0, 6.9], "bonds_at_the_saddle": "C–H 1.45 Å", "log10_prefactor": 13.4}, {"step": "CH3C(O)CC(CH2)O* → CH3C(O)CC(CH)O* + H*", "times": "3", "rev-vdW-DF2": [-0.21, 0.84, 5.2, 6.5, 7.4], "r²SCAN+rVV10": [-0.36, 0.84, 5.3, 6.5, 7.4], "optB88-vdW": [-0.07, 0.99, 3.6, 5.2, 6.3], "RPBE": [0.0, 0.99, 3.6, 5.2, 6.3], "bonds_at_the_saddle": "C–H 1.62 Å", "log10_prefactor": 13.9}, {"step": "CH3C(O)CC(CH)O* → CH2C(O)CC(CH)O* + H*", "times": "3", "rev-vdW-DF2": [0.01, 0.87, 5.1, 6.4, 7.4], "r²SCAN+rVV10": [-0.07, 0.91, 4.7, 6.1, 7.1], "optB88-vdW": [0.07, 0.96, 4.2, 5.7, 6.7], "RPBE": [0.18, 1.0, 3.7, 5.3, 6.4], "bonds_at_the_saddle": "C–H 1.51 Å", "log10_prefactor": 14.1}, {"step": "CH2C(O)CC(CH)O* → CH2C(O)CC(C)O* + H*", "times": "3", "rev-vdW-DF2": [-0.36, 5.1, 6.4, 7.3], "r²SCAN+rVV10": [-0.43, 0.86, 4.4, 5.8, 6.9], "optB88-vdW": [-0.36, 0.82, 4.8, 6.2, 7.1], "RPBE": [-0.34, 0.81, 4.9, 6.3, 7.2], "bonds_at_the_saddle": "C–H 1.52 Å", "log10_prefactor": 13.4}, {"step": "CH2C(O)CC(C)O* → CH2C(C)O* + CCO*", "times": "3", "rev-vdW-DF2": [-0.4, 0.64, 7.0, 8.2, 9.1], "r²SCAN+rVV10": [-0.35, 0.83, 5.0, 6.5, 7.6], "optB88-vdW": [-0.44, 0.59, 7.6, 8.7, 9.5], "RPBE": [-0.71, 0.3, 10.7, 11.2, 11.7], "bonds_at_the_saddle": "C–C 1.93 Å", "log10_prefactor": 13.8}, {"step": "CH2C(C)O* → CHC(C)O* + H*", "times": "3", "rev-vdW-DF2": [0.09, 1.0, 4.0, 5.5, 6.7], "r²SCAN+rVV10": [0.02, 1.05, 3.5, 5.2, 6.3], "optB88-vdW": [0.2, 1.1, 2.9, 4.6, 5.9], "RPBE": [0.22, 1.14, 2.5, 4.4, 5.6], "bonds_at_the_saddle": "C–H 1.67 Å", "log10_prefactor": 14.4}, {"step": "CHC(C)O* → CCO* + CH*", "times": "3", "rev-vdW-DF2": [-0.78, 0.52, 7.9, 8.9, 9.5], "r²SCAN+rVV10": [-0.86, 0.51, 8.0, 8.9, 9.6], "optB88-vdW": [-0.8, 0.52, 7.9, 8.8, 9.5], "RPBE": [-0.98, 0.49, 8.2, 9.1, 9.7], "bonds_at_the_saddle": "C–C 1.98 Å", "log10_prefactor": 13.4}, {"step": "CCO* → CO* + C*", "times": "6", "rev-vdW-DF2": [-0.3, 0.84, 4.9, 6.4, 7.5], "r²SCAN+rVV10": [-0.37, 0.89, 4.4, 6.1, 7.2], "optB88-vdW": [-0.3, 5.4, 6.9, 7.9], "RPBE": [-0.23, 0.64, 7.0, 8.2, 9.1], "bonds_at_the_saddle": "C–C 1.78 Å", "log10_prefactor": 13.9}, {"step": "CO* → CO(g)", "times": "6", "rev-vdW-DF2": [1.97, 1.97, -4.7, -1.1, 1.4], "r²SCAN+rVV10": [2.17, 2.17, -6.7, -2.8, -0.1], "optB88-vdW": [1.91, 1.91, -4.0, -0.5, 1.8], "RPBE": [1.45, 1.45, 0.9, 3.5, 5.3], "log10_prefactor": 16.2}, {"step": "CH* → C* + H*", "times": "3", "rev-vdW-DF2": [-0.01, 1.11, 2.3, 4.2, 5.5], "r²SCAN+rVV10": [-0.03, 1.18, 1.5, 3.5, 4.9], "optB88-vdW": [0.04, 1.17, 1.6, 3.6, 5.0], "RPBE": [0.16, 1.24, 0.9, 3.0, 4.5], "bonds_at_the_saddle": "C–H 1.53 Å", "log10_prefactor": 13.9}, {"step": "2 C* → C2*", "times": "9/2", "rev-vdW-DF2": [-0.13, 1.65, -4.3, -1.3, 0.9], "r²SCAN+rVV10": [-0.1, 1.72, -5.0, -1.9, 0.4], "optB88-vdW": [-0.21, 1.57, -3.5, -0.6, 1.4], "RPBE": [-0.35, 1.39, -1.5, 1.1, 2.8], "bonds_at_the_saddle": "C–C 2.06 Å", "log10_prefactor": 13.2}, {"step": "2 H* → H2*, with no saddle by assumption", "times": "21/2", "note": "Many starts of H2* fell apart as they relaxed on the learned potential PET-MAD, so the simulation lets it split and rejoin with no saddle, beside any path that has one. DFT didn't test that.", "reaction_energy_eV": {"rev-vdW-DF2": 1.01, "r²SCAN+rVV10": 1.13, "optB88-vdW": 0.99, "RPBE": 0.95}}, {"step": "H2* → H2(g)", "times": "21/2", "rev-vdW-DF2": [0.4, 0.4, 10.5, 11.1, 11.6], "r²SCAN+rVV10": [0.49, 0.49, 9.5, 10.3, 10.9], "optB88-vdW": [0.35, 0.35, 11.0, 11.6, 11.9], "RPBE": [0.21, 0.21, 12.6, 12.8, 13.0], "log10_prefactor": 14.7}, {"step": "Mo* → Mo(s)", "reaction_energy_eV": {"rev-vdW-DF2": -1.12, "r²SCAN+rVV10": -1.18, "optB88-vdW": -1.03, "RPBE": -0.99}}]}, {"dose": "O2", "sum": "9 O2(g) + 9/2 C2* → 9 CO2(g)", "steps": [{"step": "O2(g) → O2*", "times": "9", "rev-vdW-DF2": [-1.65, 0.0, 5.2, 5.1, 5.1], "r²SCAN+rVV10": [-1.42, 0.0, 5.2, 5.1, 5.1], "optB88-vdW": [-1.7, 0.0, 5.2, 5.1, 5.1], "RPBE": [-1.24, 0.0, 5.2, 5.1, 5.1]}, {"step": "O2* → 2 O*, with no saddle by assumption", "times": "9", "note": "Many starts of O2* fell apart as they relaxed on the learned potential PET-MAD, so the simulation lets it split and rejoin with no saddle, beside any path that has one. DFT didn't test that.", "reaction_energy_eV": {"rev-vdW-DF2": -6.85, "r²SCAN+rVV10": -7.38, "optB88-vdW": -6.89, "RPBE": -6.29}}, {"step": "C2* + O* → CCO*", "times": "9/2", "rev-vdW-DF2": [2.17, 2.7, -15.2, -10.2, -6.7], "r²SCAN+rVV10": [2.36, 2.87, -17.0, -11.7, -8.0], "optB88-vdW": [2.22, 2.74, -15.7, -10.6, -7.0], "RPBE": [1.98, 2.7, -15.2, -10.2, -6.7], "bonds_at_the_saddle": "C–O 1.58 Å", "log10_prefactor": 13.5}, {"step": "CCO* → CO* + C*", "times": "9/2", "values": "as above"}, {"step": "C* + O* → CO*", "times": "9/2", "rev-vdW-DF2": [1.73, 2.56, -13.8, -9.0, -5.7], "r²SCAN+rVV10": [1.88, 2.79, -16.1, -11.0, -7.4], "optB88-vdW": [1.71, 2.54, -13.5, -8.8, -5.5], "RPBE": [1.4, 2.42, -12.3, -7.8, -4.7], "bonds_at_the_saddle": "C–O 1.88 Å", "log10_prefactor": 13.5}, {"step": "CO* + O* → CO2*", "times": "9", "rev-vdW-DF2": [1.47, 1.74, -5.9, -2.7, -0.4], "r²SCAN+rVV10": [1.56, 1.86, -7.2, -3.8, -1.3], "optB88-vdW": [1.51, 1.76, -6.1, -2.8, -0.5], "RPBE": [1.58, 1.77, -6.2, -2.9, -0.6], "bonds_at_the_saddle": "C–O 1.66 Å", "log10_prefactor": 12.6}, {"step": "CO2* → CO2(g)", "times": "9", "rev-vdW-DF2": [1.55, 1.55, 0.1, 3.0, 5.0], "r²SCAN+rVV10": [1.77, 1.77, -2.2, 1.0, 3.3], "optB88-vdW": [1.54, 1.54, 0.2, 3.1, 5.1], "RPBE": [0.58, 0.58, 10.5, 11.6, 12.3], "log10_prefactor": 16.7}]}]}, "competing_reactions": {"fastest_steps_of_each_reactant_and_ligand": {"Mo(acac)3*": [{"step": "Mo(acac)3* → Mo(CH3C(O)CC(CH3)O)(acac)2* + H*", "values": "as above"}, {"step": "Mo(acac)3* → Mo(acac)2* + acac*", "rev-vdW-DF2": [-1.11, 1.02, 2.2, 4.1, 5.5], "r²SCAN+rVV10": [-1.04, 1.27, -0.5, 1.9, 3.6], "optB88-vdW": [-0.97, 0.94, 3.1, 4.8, 6.1], "RPBE": [-0.5, 1.58, -3.8, -0.8, 1.3], "bonds_at_the_saddle": "Mo–C 3.53 Å", "log10_prefactor": 13.1}, {"step": "Mo(acac)3* + O* → Mo(CH3C(O)CC(CH3)O)(acac)2* + OH*", "rev-vdW-DF2": [0.8, 1.73, -4.7, -1.7, 0.4], "r²SCAN+rVV10": [0.98, 1.79, -5.5, -2.3, -0.1], "optB88-vdW": [0.86, 1.77, -5.2, -2.1, 0.1], "RPBE": [1.15, 1.8, -5.5, -2.4, -0.1], "bonds_at_the_saddle": "C–H 1.63 Å, H–O 1.10 Å", "log10_prefactor": 13.5}, {"step": "Mo(acac)3* → Mo(acac)3(g)", "rev-vdW-DF2": [6.83, 6.83, -50.3, -37.2, -28.1], "r²SCAN+rVV10": [7.29, 7.29, -55.1, -41.2, -31.5], "optB88-vdW": [6.5, 6.5, -46.8, -34.3, -25.7], "RPBE": [1.99, 1.99, 1.3, 5.4, 8.1], "log10_prefactor": 22.8}], "O2*": [{"step": "O2* → 2 O*", "rev-vdW-DF2": [-6.85, 0.08, 11.6, 11.7, 11.8], "r²SCAN+rVV10": [-7.38, 0.05, 11.9, 12.0, 12.1], "optB88-vdW": [-6.89, 0.08, 11.6, 11.8, 11.9], "RPBE": [-6.29, 0.14, 11.0, 11.2, 11.4], "bonds_at_the_saddle": "O–O 1.30 Å", "log10_prefactor": 12.4}, {"step": "O2* → O2(g)", "rev-vdW-DF2": [1.65, 1.65, -1.2, 1.7, 3.7], "r²SCAN+rVV10": [1.42, 1.42, 1.2, 3.7, 5.4], "optB88-vdW": [1.7, 1.7, -1.8, 1.2, 3.3], "RPBE": [1.24, 1.24, 3.1, 5.3, 6.8], "log10_prefactor": 16.2}], "acac*": [{"step": "acac* → CH3CCHC(CH3)O* + O*", "rev-vdW-DF2": [-1.75, 0.35, 10.2, 10.7, 11.1], "r²SCAN+rVV10": [-1.87, 0.32, 10.5, 11.0, 11.3], "optB88-vdW": [-1.69, 0.42, 9.4, 10.1, 10.6], "RPBE": [-1.67, 0.46, 9.0, 9.7, 10.2], "bonds_at_the_saddle": "C–O 1.85 Å", "log10_prefactor": 13.8}, {"step": "acac* → CH3C(O)CC(CH3)O* + H*", "rev-vdW-DF2": [-0.52, 0.48, 9.3, 10.0, 10.5], "r²SCAN+rVV10": [-0.54, 0.42, 10.0, 10.6, 11.0], "optB88-vdW": [-0.47, 0.6, 8.1, 9.0, 9.6], "RPBE": [-0.58, 0.58, 8.3, 9.2, 9.8], "bonds_at_the_saddle": "C–H 1.56 Å", "log10_prefactor": 14.3}, {"step": "acac* → CH3C(CH)O* + CH3CO*", "rev-vdW-DF2": [-0.4, 0.47, 8.3, 9.2, 9.8], "r²SCAN+rVV10": [-0.48, 0.45, 8.5, 9.3, 9.8], "optB88-vdW": [-0.31, 0.49, 8.1, 9.0, 9.6], "RPBE": [-0.47, 0.41, 8.9, 9.7, 10.2], "bonds_at_the_saddle": "C–C 1.96 Å", "log10_prefactor": 13.3}]}, "the_precursor_alone": {"gases_given_off_less_taken_up_per_nm2": {"H2(g)": 7.1, "Mo(acac)3(g)": -0.76, "CH3CCC(CH3)O(g)": 0.29, "CO(g)": 0.007}, "left_on_each_nm2": {"C2*": 4.6, "O*": 4.3, "C*": 0.71}, "doubt": "On a real face they may stay, or react in another way.", "one_of_its_routes": "Mo(acac)3(g) → Mo(s) + 21/2 H2(g) + 15/2 C2* + 6 O*", "steps": [{"step": "Mo(acac)3(g) → Mo(acac)3*", "values": "as above"}, {"step": "Mo(acac)3* → Mo(CH3C(O)CC(CH3)O)(acac)2* + H*", "values": "as above"}, {"step": "Mo(CH3C(O)CC(CH3)O)(acac)2* → Mo(acac)2* + CH3C(O)CC(CH3)O*", "values": "as above"}, {"step": "Mo(acac)2* → Mo(CH3C(O)CC(CH3)O)(acac)* + H*", "values": "as above"}, {"step": "Mo(CH3C(O)CC(CH3)O)(acac)* → Mo(acac)* + CH3C(O)CC(CH3)O*", "values": "as above"}, {"step": "Mo(acac)* → Mo(CH3C(O)CC(CH3)O)* + H*", "values": "as above"}, {"step": "Mo(CH3C(O)CC(CH3)O)* → Mo* + CH3C(O)CC(CH3)O*", "values": "as above"}, {"step": "CH3C(O)CC(CH3)O* → CH3CCC(CH3)O* + O*", "times": "3", "rev-vdW-DF2": [-1.7, 0.3, 9.8, 10.3, 10.7], "r²SCAN+rVV10": [-1.89, 0.22, 10.7, 11.1, 11.3], "optB88-vdW": [-1.67, 0.32, 9.7, 10.2, 10.6], "RPBE": [-1.64, 0.47, 8.0, 8.9, 9.4], "bonds_at_the_saddle": "C–O 1.88 Å", "log10_prefactor": 13.0}, {"step": "CH3CCC(CH3)O* → CH3CCCCH3* + O*", "times": "3", "rev-vdW-DF2": [-1.42, 0.23, 10.9, 11.2, 11.5], "r²SCAN+rVV10": [-1.5, 0.27, 10.5, 11.0, 11.3], "optB88-vdW": [-1.4, 0.22, 11.0, 11.3, 11.6], "RPBE": [-1.36, 0.24, 10.8, 11.2, 11.5], "bonds_at_the_saddle": "C–O 1.80 Å", "log10_prefactor": 13.3}, {"step": "CH3CCCCH3* → CH3CCCCH2* + H*", "times": "3", "rev-vdW-DF2": [-0.1, 0.6, 7.8, 8.7, 9.3], "r²SCAN+rVV10": [-0.15, 0.62, 7.5, 8.5, 9.1], "optB88-vdW": [-0.08, 0.67, 7.0, 8.0, 8.8], "RPBE": [-0.01, 0.68, 6.9, 8.0, 8.7], "bonds_at_the_saddle": "C–H 1.60 Å", "log10_prefactor": 13.9}, {"step": "CH3CCCCH2* → CH3CCCCH* + H*", "times": "3", "rev-vdW-DF2": [-0.72, 0.41, 9.8, 10.4, 10.7], "r²SCAN+rVV10": [-0.86, 0.34, 10.6, 11.0, 11.2], "optB88-vdW": [-0.63, 0.53, 8.5, 9.3, 9.8], "RPBE": [-0.56, 0.56, 8.2, 9.0, 9.6], "bonds_at_the_saddle": "C–H 1.46 Å", "log10_prefactor": 13.9}, {"step": "CH3CCCCH* → CH2CCCCH* + H*", "times": "3", "rev-vdW-DF2": [0.05, 0.62, 7.6, 8.5, 9.2], "r²SCAN+rVV10": [0.02, 0.64, 7.3, 8.3, 9.0], "optB88-vdW": [0.07, 0.69, 6.9, 7.9, 8.7], "RPBE": [0.15, 0.73, 6.5, 7.6, 8.4], "bonds_at_the_saddle": "C–H 1.58 Å", "log10_prefactor": 14.0}, {"step": "CH2CCCCH* → CHCCCCH* + H*", "times": "3", "rev-vdW-DF2": [-0.5, 0.52, 8.6, 9.3, 9.8], "r²SCAN+rVV10": [-0.64, 0.45, 9.3, 9.9, 10.3], "optB88-vdW": [-0.39, 0.67, 7.0, 8.0, 8.7], "RPBE": [-0.34, 0.69, 6.8, 7.8, 8.5], "bonds_at_the_saddle": "C–H 1.46 Å", "log10_prefactor": 13.8}, {"step": "CHCCCCH* → CHCCC* + CH*", "times": "3", "rev-vdW-DF2": [-0.7, 0.53, 8.0, 9.0, 9.6], "r²SCAN+rVV10": [-0.81, 0.53, 8.1, 9.0, 9.7], "optB88-vdW": [-0.76, 0.51, 8.2, 9.1, 9.7], "RPBE": [-0.75, 0.52, 8.1, 9.0, 9.7], "bonds_at_the_saddle": "C–C 1.97 Å", "log10_prefactor": 13.6}, {"step": "CHCCC* → CHC* + C2*", "times": "3", "rev-vdW-DF2": [-0.93, 0.56, 7.3, 8.3, 9.0], "r²SCAN+rVV10": [-1.02, 0.61, 6.8, 7.9, 8.7], "optB88-vdW": [-0.99, 0.56, 7.4, 8.4, 9.1], "RPBE": [-0.98, 0.57, 7.2, 8.2, 9.0], "bonds_at_the_saddle": "C–C 1.91 Å", "log10_prefactor": 13.3}, {"step": "CHC* → C2* + H*", "times": "3", "rev-vdW-DF2": [-0.15, 1.0, 3.8, 5.5, 6.6], "r²SCAN+rVV10": [-0.21, 1.02, 3.6, 5.3, 6.5], "optB88-vdW": [-0.14, 1.05, 3.3, 5.1, 6.3], "RPBE": [-0.1, 1.05, 3.3, 5.0, 6.3], "bonds_at_the_saddle": "C–H 1.39 Å", "log10_prefactor": 14.3}, {"step": "CH* → C* + H*", "times": "3", "values": "as above"}, {"step": "2 C* → C2*", "times": "3/2", "values": "as above"}, {"step": "2 H* → H2*, with no saddle by assumption", "times": "21/2", "values": "as above"}, {"step": "H2* → H2(g)", "times": "21/2", "values": "as above"}, {"step": "Mo* → Mo(s)", "values": "as above"}]}, "by_thermodynamics": {"about": "Each reactant's most favourable overall reaction by itself or with the film, whatever its rate, among the calculated solids and this network's gases, by rev-vdW-DF2's free energy at 300 °C.", "Mo(acac)3": {"reaction": "32 Mo(s) + Mo(acac)3(g) → 15 Mo2C(s) + 3 MoO2(s) + 21/2 H2(g)", "electronic energy, and free energy at 200, 300 and 400 °C with each gas at 1 bar, in eV": {"rev-vdW-DF2": [-12.75, -20.01, -20.94, -21.92], "r²SCAN+rVV10": [-10.94, -18.2, -19.13, -20.11], "optB88-vdW": [-12.51, -19.76, -20.69, -21.67], "RPBE": [-6.41, -13.66, -14.59, -15.57]}, "agreement": "The functionals agree on the sign at 300 °C, where they differ by up to 6.35 eV, or 34% of its mean size."}, "O2": {"reaction": "Mo(s) + O2(g) → MoO2(s)", "electronic energy, and free energy at 200, 300 and 400 °C with each gas at 1 bar, in eV": {"rev-vdW-DF2": [-6.27, -5.32, -5.13, -4.94], "r²SCAN+rVV10": [-6.48, -5.53, -5.34, -5.15], "optB88-vdW": [-6.56, -5.61, -5.42, -5.23], "RPBE": [-5.19, -4.23, -4.04, -3.86]}, "agreement": "The functionals agree on the sign at 300 °C, where they differ by up to 1.38 eV, or 28% of its mean size."}}, "decomposition_in_the_gas": {"method": "Single points in Gaussian bases in our DFT code, on PBE0-D3(BJ) structures, for the single steps that a search with the learned potential OrbMol-v2 found likeliest. Saddles have transition-state theory's rates, and bonds that break without one a ceiling, from rejoining at every collision. The rates are for 10 Pa of the vapour in 100 Pa of N2, and are forward ones alone, so less is lost where the products rejoin. Surfaces, chains and routes of several steps aren't counted, and can be far faster. Against 5 measured rates of silanes' and aluminium alkyls' eliminations at high pressure, the rates were off by a mean factor of 18.1 in ωB97M-V, 19.8 in PBE0-D3(BJ) and 86.0 in r²SCAN-D4. As free-energy barriers, in ωB97M-V, 8 differences between them of over 0.2 eV (0.68 on average) were 29% off, and 100% had the right sign. So ωB97M-V missed our pass mark (tenfold, with differences under 50% off and 85% right in sign). No transition metal's rate was checked, nor the slowing at low pressure. These rates aren't in the simulation.", "Mo(acac)3": {"fastest_at_400_°C": "Mo(acac)3 → Mo(acac)2(CH3) + CH3C(O)CHCO", "log10 of a ceiling on the calculated channels' forward rate per second at 200, 300 and 400 °C": {"ωB97M-V": [-15.9, -10.6, -6.9], "PBE0-D3(BJ)": [-15.1, -9.9, -6.3], "r²SCAN-D4": [-12.6, -7.8, -4.5], "ωB97M(2)": [-15.6, -10.4, -6.7]}}, "O2": {"fastest_at_400_°C": "O2 → 2 O", "log10 of a ceiling on the calculated channels' forward rate per second at 200, 300 and 400 °C": {"ωB97M-V": [-48.3, -38.7, -32.0], "PBE0-D3(BJ)": [-49.1, -39.4, -32.5], "r²SCAN-D4": [-51.4, -41.2, -34.1], "ωB97M(2)": [-47.9, -38.4, -31.7], "CCSD(T)": [-45.8, -36.6, -30.2]}}}}, "simulated_growth": {"about": "Simulated every 25 °C. Growth is the metal's atoms a nm² in the last cycle, and counts from 0.15. It's unlimited, as in chemical vapour deposition, if it's over 30 or if a dose of the precursor by itself still deposits over a quarter as much after 200 to 1,900 s of it, on the shared steps, which lack any traps or routes that this cycle's add. That deposit may then still be changing, by tenfold or more. What one reactant deposits otherwise is named at about that share, and etching is a net loss of the metal. Such rates assume an endless supply of gas. Self-limited growth needn't be saturated, since the cycle may clear the residues that stop a reactant by itself. A window is where growth is self-limited, the metal's share of the deposit is within 9 at.% of the film's, the precursor doesn't go on depositing with its residues, and no foreign solid is named. One is named only if it's favoured at the end of every dose (in unlimited growth, of the precursor's), among the elements and the incomplete set of compounds, nearly all binary, that were calculated. The face also has to hold over one atom a nm² of each of its foreign elements, even if only in whole ligands, so a solid may be favoured within a window too. Of several, the one that gains most for each of its atoms is named, though another may be more stable. All four functionals put every checked deposition from a halide, a carbonyl or RuO4 too far uphill, by about half of its enthalpy's mean size, so a lack of growth, or etching, may be false even where they agree.", "doubt": "With O2 or O3 alone, all 12 checked published processes of Co, Cu, Ni and W gave oxides, which can't grow in these cycles, so the growth of metallic Mo is probably false. As the precursor lands, a ligand already lets go of much of its hold on the metal, so its binding includes that, and its first barriers aren't those of the whole molecule. Whether a search finds such a form is partly chance, and can make similar precursors' binding differ by over 2 eV. The precursor's carbon has no sink in the model's main runs, so any that stays shuts the face, and limits the growth by assumption. A lack of deposition by the precursor alone, or a window's upper end, is therefore no sign that it's stable. In the other limit, if its carbon can also become graphite with no barrier, which may be too easy, the precursor alone first goes on depositing at 625 °C in rev-vdW-DF2. Only bare C atoms and chains become graphite, so any other fragments can jam the face, and delay that by over 100 K. Near or below the simulated amounts of O*, DFT's layers rebuild the face or react, so their saturation is unsure, and a real face may go on reacting.", "rev-vdW-DF2": {"outcomes": {"50 to 350 °C": "no growth of Mo, with solid MoO2 favoured", "375 to 400 °C": "self-limited growth, with solid MoO2 favoured", "425 to 650 °C": "self-limited growth"}, "°C": [100, 150, 200, 250, 300, 350], "Mo in a cycle": [0, 0, 0, 0, 0, 0, 1.4], "Mo from the precursor alone, with no sink for its carbon": [0, 0, 0, 0.0084, 0, 0, 0], "Mo from the precursor alone, if its residues can form solids, and its carbon graphite, with no barrier": [0, 0, 0, 0.017, 0, 0, 0], "earlier_cycles_that_did_grow_where_the_last_doesn't,_if_ten_or_more": {"325 °C": 20, "350 °C": 19}, "C left in broken ligands by its first dose": [4.2, 7.9, 8.8, 10, 10], "at_350_°C_where_the_cycles_give_no_growth": {"left_on_each_nm2": {"O*": 16, "MoO(acac)*": 2.0}}}, "r²SCAN+rVV10": {"outcomes": {"50 to 400 °C": "no growth of Mo, with solid MoO2 favoured", "425 to 450 °C": "self-limited growth, with solid MoO2 favoured", "475 to 650 °C": "self-limited growth"}, "°C": [100, 150, 200, 250, 300, 350], "Mo in a cycle": [0, 0, 0, 0, 0, 0, 0], "Mo from the precursor alone, with no sink for its carbon": [0, 0, 0, 0, 0, 0, 0], "Mo from the precursor alone, if its residues can form solids, and its carbon graphite, with no barrier": [0, 0, 0, 0, 0.026, 0, 0], "earlier_cycles_that_did_grow_where_the_last_doesn't,_if_ten_or_more": {"400 °C": 16}, "C left in broken ligands by its first dose": [0.059, 3.5, 7.6, 8.1, 9.6, 10], "at_400_°C_where_the_cycles_give_no_growth": {"left_on_each_nm2": {"O*": 15, "MoO(acac)*": 2.0}}}, "optB88-vdW": {"outcomes": {"50 to 350 °C": "no growth of Mo, with solid MoO2 favoured", "375 to 425 °C": "self-limited growth, with solid MoO2 favoured", "450 to 650 °C": "self-limited growth"}, "°C": [100, 150, 200, 250, 300, 350], "Mo in a cycle": [0, 0, 0, 0, 0, 0, 1.2], "Mo from the precursor alone, with no sink for its carbon": [0, 0, 0, 0.0089, 0, 0, 0], "Mo from the precursor alone, if its residues can form solids, and its carbon graphite, with no barrier": [0, 0, 0, 0.023, 0, 0, 0], "C left in broken ligands by its first dose": [4.0, 7.2, 7.9, 9.2, 10, 10], "at_350_°C_where_the_cycles_give_no_growth": {"left_on_each_nm2": {"O*": 16, "MoO(acac)*": 2.0}}}, "RPBE": {"outcomes": {"50 to 300 °C": "no growth of Mo, with solid Mo4O11 favoured", "325 °C": "self-limited growth, with solid MoO2 favoured", "350 °C": "self-limited growth, with solid Mo4O11 favoured", "375 to 650 °C": "self-limited growth"}, "°C": [100, 150, 200, 250, 300, 350], "Mo in a cycle": [0, 0, 0, 0, 0, 0.8], "Mo from the precursor alone, with no sink for its carbon": [0, 0, 0, 0, 0, 0, 0], "Mo from the precursor alone, if its residues can form solids, and its carbon graphite, with no barrier": [0, 0, 0, 0, 0, 0, 0], "earlier_cycles_that_did_grow_where_the_last_doesn't,_if_ten_or_more": {"300 °C": 11}, "C left in broken ligands by its first dose": [5.3, 5.5], "at_300_°C_where_the_cycles_give_no_growth": {"left_on_each_nm2": {"O*": 14, "MoO(acac)*": 2.0}}}, "rev-vdW-DF2, if every adsorbate crowds every other": {"50 to 75 °C": "no growth of Mo, with solid MoO2 favoured", "100 to 225 °C": "no growth of Mo, with solid C favoured", "250 to 650 °C": "no growth of Mo, with solid MoO2 favoured"}}, "one_simulated_cycle": {"about": "Only the largest amounts are given.", "doses": [{"dose": "Mo(acac)3", "gases_given_off_less_taken_up": {"H2(g)": 14, "CO(g)": 7.7, "Mo(acac)3(g)": -1.4, "CO2(g)": 0.87}, "left_after_its_purge": {"O*": 14, "C2*": 5.2, "C*": 1.6}}, {"dose": "O2", "gases_given_off_less_taken_up": {"O2(g)": -13, "CO2(g)": 12}, "left_after_its_purge": {"O*": 15}}]}, "simulated_window_up_to_400_°C": {"rev-vdW-DF2": "none", "r²SCAN+rVV10": "none", "optB88-vdW": "none", "rev-vdW-DF2, if every adsorbate crowds every other": "none", "self-limited growth, without the window's other conditions": {"rev-vdW-DF2": "375 to 400 °C", "r²SCAN+rVV10": "none", "optB88-vdW": "375 to 400 °C"}}}